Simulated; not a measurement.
{"property": "core-level binding energies and their shifts (XPS)", "surface": "amorphous SiO₂ with 4.1 F per nm²", "species": "O (oxygen atom), adsorbed whole. It is bonded to 1 O and 1 Si of the surface. Within the slab 1 Si–O bond opened.", "structure_from": "r²SCAN+rVV10 in our DFT code relaxed it, after a search with a learned potential. It's the lowest structure found in which the adsorbate stays whole, and its reactions, which may lead lower, weren't searched for. In that functional it lies at -1.60 eV from the clean slab and the free adsorbate.", "series": ["Core levels after adsorption of single atoms on amorphous SiO₂ with 4.1 F per nm², changing the element", "Core levels after adsorption of OHx on amorphous SiO₂ with 4.1 F per nm², changing the number of H", "Core levels after adsorption of O on fluorinated SiO₂, changing its form and face", "Core levels after adsorption of O on amorphous SiO₂, changing how the surface is ended"], "slab": "The slab was cut from a glass that the learned potential PET-MAD-S 1.6 quenched from the melt, and that r²SCAN+rVV10 relaxed to zero stress. Its lower part is held, and the cut bonds there are capped with H or OH. That potential chose which silanols to condense, and annealed the top, and r²SCAN+rVV10 then chose among several forms. F took the place of every silanol's OH, and one Si bears two. Here its cell has 55 O, 29 Si, 6 H and 6 F in all, on 1.45 nm², which makes 0.69 of the added species per nm². This is one patch of 1.5 nm² of one glass, whose sites differ from each other and from other patches'. It has strained small rings, and hollows about 5 Å deep. Its highest filled level lies at its back. The clean face is metastable, as a rearranged form of a slab of 95 atoms lies about 1.6 eV lower in r²SCAN+rVV10.", "definition": "A binding energy is the energy that takes one electron out of that atom's core shell, with the other electrons relaxed and the nuclei held, as in the main line of an X-ray photoelectron spectrum (XPS). It counts from the clean face's vacuum level, with the substrate's own lines held where they are on the clean face, as spectra are aligned in practice. A measured spectrum counts from the sample's Fermi level, and so lies several eV lower, so it's the distances between the lines here, the substrate's included, that compare with one. A shift is this line less the other, so that a positive one is a higher binding energy. Its initial-state part is the change in the depth of the shell's Kohn–Sham level without a hole, and its final-state part is the rest, which is negative where the hole is better screened. Satellites, multiplets and vibrations are left out.", "method": "Plane-wave PAW DFT in VASP 6.6.1, in r²SCAN, HSE06 and PBEsol, all on that one structure, with a cutoff of 450 eV, real-space projectors, Gaussian smearing of 0.05 eV, the Γ point, and the Coulomb kernel cut off across the vacuum. The PAW files are O, Si_GW, H and F. Each energy is the difference of two self-consistent total energies, with and without the hole (ΔSCF). The hole is spherical and has no spin, and the rest of the core is frozen. The runs have no spin. The electron leaves the slab. Our own classical correction turns the thin slab, with a hole in every cell, into a thick solid with one hole. It treats the hole as a charge in a layered dielectric (after Komsa and Pasquarello, Phys. Rev. Lett. 110, 095505, 2013), whose permittivity is the slab's own answer to a field in r²SCAN. With a hole the bands' fillings are held, with few or no empty bands, so VASP's warnings of too few bands and of their order are expected. The energy is minimised until a step gains under 3 meV, or for at most 16 steps (twice, if those still gain over 30), in PBEsol from the ground state's orbitals, and then in each other functional from the last one's. That aims at the state which grows out of the ground state, though where the hole pulls an empty level down, electrons can drift into it. Charges are Bader's, from critic2, and count the hole's own. They're only a rough guide to a shift, since a hole makes its atom's basin swell, and the border between two atoms of one element moves easily. So a species' gain of Bader electrons overstates what the hole draws from the slab, most of all where its atom is bonded to the surface. A bond here is a distance within about 0.4 Å of the sum of two covalent radii.", "scale": "The calculation gives only differences, so each functional is made to match one measured line of each element, which no shift depends on: O 1s at 539.9 eV in H2O gas (as given by Ozaki et al., 2016); Si 2p3/2 at 107.1 eV in SiH4 gas (our estimate from the 107.3 eV that Ozaki et al., 2016 give for Si 2p, which we take for the doublet's centre).", "known_errors": "Our lab check was on OH, water and small molecules on oxides, half of them on TiO₂. r²SCAN missed 14 measured shifts between two lines of one element in one sample by 0.30 eV on average, or 11% of their mean size (HSE06 by 0.31 eV and PBEsol by 0.29 eV), and by 1.1 at most, and had the right sign in 14 of the 14 of 0.2 eV or more. It missed 4 distances between lines of unlike elements by 0.34 eV on average, or 0.16% (HSE06 by 0.26 eV and PBEsol by 0.53 eV), and by 0.5 at most. That met our own marks. It had no case like this one, with such a species on this sort of substrate, so these values' errors may be larger. On the molecules by which we chose the PAW files, r²SCAN's shifts differed on average from those of all-electron PySCF, whose whole core relaxes, by 0.03 eV for O (2%; 8 molecules; 0.05 eV in the final-state part alone) and 0.18 eV for Si (7%; 6 molecules; 0.11 eV in the final-state part alone). In tests on a few insulators and semiconductors, a line moved by 0.03 eV on average and 0.16 at most with the holes twice as far apart, at the same coverage (21 holes, in PBEsol); by 0.03 eV on average and 0.10 at most with a thicker slab (9 holes, in PBEsol); by 0.01 eV on average and 0.08 at most with a finer k-mesh (15 holes, in PBEsol); by 0.03 eV on average and 0.13 at most with a cutoff of 600 eV and exact projectors (9 holes, in r²SCAN). Between our thin slabs of one compound, the distance of the substrate's own lines from each other varies by up to about 0.4 eV (0.7 in SrTiO₃). No shift of a surface species from a free molecule was checked against measurements, and such a one also has the error of the face's vacuum level. The lines are for this coverage, and include the field of the species in the other cells. In three PBEsol tests outside metals, a quarter of the coverage moved a line by 0.14 to 0.37 eV, or 14 to 27% of the species' change to the vacuum level. A line also depends on its structure: bonds 0.02 Å shorter moved one molecule's Hf 4f by 0.22 eV.", "substrate": {"about": "Its own lines are of a hole on one atom near the clean slab's middle, which is only 5 Å under its outermost atoms, moved by their initial-state shifts to the mean of that element's atoms there.", "binding_energy_eV": {"Si 2p3/2": {"r²SCAN": 109.51, "HSE06": 109.57, "PBEsol": 109.25}, "O 1s": {"r²SCAN": 538.8, "HSE06": 538.8, "PBEsol": 538.77}}, "standard_deviation_of_those_atoms'_levels_in_r²SCAN_eV": {"Si": 0.17, "O": 0.17}, "electronic_permittivity_in_the_slab's_middle_in_r²SCAN": 2.3, "change_of_the_vacuum_level_from_the_clean_face's_in_r²SCAN_eV": 0.04}, "lines": [{"line": "O 1s", "atom": "O1", "which_is": "O, bonded to O and Si of the surface", "atoms_like_it_with_itself": 1, "bond_lengths_ang": {"surface O": [1.46], "surface Si": [1.66]}, "height_over_the_clean_face's_outermost_heavy_atom_ang": -1.9, "doubt": "Its energy was slow to settle, probably as electrons drifted into a level that the hole pulls down. So every functional's value may include some or all of that transfer, and a measured line may be split, or lie higher. ", "binding_energy_eV": {"r²SCAN": 539.72, "HSE06": 539.85, "PBEsol": 539.69}, "shifts": [{"from": "the substrate's own line", "eV": {"r²SCAN": 0.92, "HSE06": 1.04, "PBEsol": 0.91}, "initial-state_part_in_r²SCAN_eV": 1.28, "final-state_part_in_r²SCAN_eV": -0.36}, {"from": "free H2O's O bonded to 2 H", "eV": {"r²SCAN": -0.18, "HSE06": -0.05, "PBEsol": -0.21}, "initial-state_part_in_r²SCAN_eV": 2.65, "final-state_part_in_r²SCAN_eV": -2.83}], "in_r²SCAN": {"bader_charge_without_and_with_the_hole_e": [-0.81, -0.44], "species'_gain_of_bader_electrons_with_the_hole": 0.63, "correction_for_the_hole's_images_already_included_eV": 2.12}}, {"line": "Si 2p3/2", "atom": "Si2", "which_is": "surface Si bonded to 3 O, and to O of the species", "atoms_like_it_with_itself": 1, "bond_lengths_ang": {"O": [1.6, 1.61, 1.62], "species O": [1.66]}, "height_over_the_clean_face's_outermost_heavy_atom_ang": -3.3, "binding_energy_eV": {"r²SCAN": 109.33, "HSE06": 109.41, "PBEsol": 109.07}, "shifts": [{"from": "the substrate's own line", "eV": {"r²SCAN": -0.18, "HSE06": -0.16, "PBEsol": -0.18}, "initial-state_part_in_r²SCAN_eV": -0.15, "final-state_part_in_r²SCAN_eV": -0.03}], "in_r²SCAN": {"bader_charge_without_and_with_the_hole_e": [3.22, 3.46], "correction_for_the_hole's_images_already_included_eV": 2.05}}, {"line": "O 1s", "atom": "O3", "which_is": "surface O bonded to Si, and to O of the species", "atoms_like_it_with_itself": 1, "bond_lengths_ang": {"Si": [1.65], "species O": [1.46]}, "height_over_the_clean_face's_outermost_heavy_atom_ang": -2.0, "doubt": "Its energy was slow to settle, probably as electrons drifted into a level that the hole pulls down. So every functional's value may include some or all of that transfer, and a measured line may be split, or lie higher. ", "binding_energy_eV": {"r²SCAN": 539.61, "HSE06": 539.72, "PBEsol": 539.59}, "shifts": [{"from": "the substrate's own line", "eV": {"r²SCAN": 0.81, "HSE06": 0.91, "PBEsol": 0.82}, "initial-state_part_in_r²SCAN_eV": 1.11, "final-state_part_in_r²SCAN_eV": -0.3}], "in_r²SCAN": {"bader_charge_without_and_with_the_hole_e": [-0.82, -0.45], "correction_for_the_hole's_images_already_included_eV": 2.12}}], "agreement_of_the_functionals": {"shifts_whose_sign_they_agree_on": 3, "shifts_whose_sign_they_disagree_on": 0, "other_shifts_within_0.1_eV_of_zero_in_one_or_more": 1, "their_mean_span": "0.11 eV, or 20% of the shifts' mean size"}, "clean_face's_top_atoms'_binding_energies_in_r²SCAN_eV": ["Si bonded to F and 3 O, 1.6 Å deep: 109.78", "O bonded to 2 Si, 2.7 Å deep: 538.83", "Si bonded to 2 F and 2 O, 1.5 Å deep: 110.30", "Si bonded to 4 O, 2.1 Å deep: 109.64"], "structure": {"about": "In Å, with z along the outward normal. The atoms with lines are numbered, and the rest of the species and the slab's nearest atoms follow.", "cell_ang": [[12.048, 0.0, 0.0], [-0.184, 12.041, 0.0], [0.0, 0.0, 20.0]], "atoms": ["O1 0.00 0.00 0.00", "Si2 0.77 -0.21 -1.46", "O3 -1.15 0.89 -0.15", "O -0.15 -0.63 -2.70", "O 1.50 1.17 -1.86", "O 1.81 -1.41 -1.17", "Si -0.95 2.43 0.40", "O -2.40 2.98 0.82", "F 0.04 2.47 1.62", "O -0.35 3.36 -0.76", "O -2.68 -0.22 -2.12", "F -3.71 0.12 0.72", "Si -1.65 -1.11 -2.98", "Si 3.00 1.71 -2.06", "Si 2.49 -2.19 0.10", "O -3.11 2.36 -2.08", "O 1.29 -2.69 1.06", "O 3.93 1.01 -0.94", "Si -3.73 0.93 -2.49", "O -0.70 2.56 -3.29"]}, "run_times": ["the ground state of a slab in VASP, in PBEsol and then r²SCAN and then HSE06, with its answer to a field (96 atoms): 735 s on 16 vCPUs (AMD EPYC).", "a core hole of a slab in VASP, in PBEsol and then r²SCAN and then HSE06, 3 runs (96 atoms): 524 to 911 s each on 16 vCPUs (AMD EPYC, Intel Xeon)."]}